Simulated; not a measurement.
{"formula": "CsVOBr4", "space_group": "C2", "property": "effective masses", "method": {"name": "r²SCAN+rVV10 without spin–orbit coupling or phonons, as the bare bands' conductivity masses, averaged over each edge's carriers at 300 K", "program": "The DFT code and BoltzTraP2 26.3.1"}, "notes": ["A carrier's mass is the harmonic mean over directions.", "The distance to the next band is the least at one k-point, among the states within 0.1 eV of the edge.", "Values are capped at 50 mₑ. A heavier mass is only rough, and the interpolation's noise can make it far too light.", "Coordinates of k are in the reciprocal axes of the conventional cell."], "caution": "Some of these results are doubtful; see the notes after them.", "structure": {"cell": {"a": 11.735, "b": 5.158, "c": 7.332, "beta": 109.31}, "sites": [["Cs", "2a", 0, 0, 0], ["V", "2b", 0, 0.3979, 0.5], ["O", "2b", 0, 0.0946, 0.5], ["Br", "4c", 0.1477, 0.5077, 0.3502], ["Br", "4c", 0.1558, 0.5015, 0.8102]], "relaxed_in": "r²SCAN+rVV10", "starting_structure": "a calculated one from the Open Quantum Materials Database"}, "values": {"electron_mass_mₑ": 4.3, "electron_masses_by_direction_mₑ": {"along c": 1.7, "along b": 9.8, "normal to the bc plane": "over 50"}, "electron_density_of_states_mass_mₑ": 7.9, "effective_density_of_conduction_states_at_300_K_per_cm3": 5.6e+20, "conduction_bottom_at": "Γ", "distance_to_the_next_conduction_band_eV": 1.38, "hole_mass_mₑ": 2.7, "hole_masses_by_direction_mₑ": {"at 2° from c": 1.2, "at 2° from the normal to the bc plane": 4.9, "along b": 13}, "hole_density_of_states_mass_mₑ": 5.6, "effective_density_of_valence_states_at_300_K_per_cm3": 3.4e+20, "valence_top_at": "near k = (0.75, 0, 0)", "distance_to_the_next_valence_band_eV": 0.32}, "ground_state": {"method": "r²SCAN+rVV10", "program": "dft", "energy_above_hull_meV_per_atom": 30, "magnetic_order": "none"}, "notes_on_the_results": {"notes": ["The conduction band comes within 0.02 eV of its bottom at a point near k = (0.75, 0, 0) too.", "Electrons, whose edge lies at Γ: 1.71 mₑ along c, 9.75 along b and 75 normal to the bc plane, with a harmonic mean of 4.28. Their band comes within 0.02 eV of that edge at a point near k = (0.75, 0, 0), where the gap counts as direct. Their density-of-states mass, with all bands and valleys, is 7.92 mₑ. At the edge's own wavevector, the next band lies 1.60 eV higher. Among the states within 0.1 eV of the edge, that vertical distance falls to about 1.38 eV.", "HSE06 puts the conduction bottom at zone-boundary point k = (1, 0, 0), so the electrons' masses may differ from these.", "HSE06 puts the valence top at zone-boundary point k = (1, 0, 0), so the holes' masses may differ from these.", "The gap of these bands, 0.92 eV, is well under HSE06's with spin–orbit coupling, 1.84, so their edges may be other states than the real ones, or have other shapes.", "The remaining notes are on the crystal's structure and ground state.", "At its size, the gap in r²SCAN+rVV10 is typically 20 to 40% too narrow, by our tests, and can be under half the real one."], "on_the_method": {"known_error": "We have no test on bands as narrow as its electrons', whose masses depend strongly on the functional, and whose real carriers often hop as small polarons."}}, "run_times": {"this_property": ["r²SCAN+rVV10 single point with band energies, 5 runs (7 atoms, 120 k-points): from 9 s (bands at 285 k-points) to 19 s (bands at 320 k-points) on 16 vCPUs, summing to 64 s.", "r²SCAN+rVV10 single point with band energies (7 atoms, 120 k-points, bands at 1 k-point): 26 s on 4 vCPUs (Intel Xeon).", "BoltzTraP2, band interpolation and Boltzmann transport (7 atoms, 3 bands, 588 irreducible k-points): 4 s on 4 vCPUs (AMD EPYC).", "Together these used 19 vCPU-minutes."]}}